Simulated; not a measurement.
{"formula": "Sm2Fe17H3", "space_group": "R-3m", "property": "orbital make-up of the electronic states", "method": {"name": "r²SCAN, with Löwdin's projections of the states", "program": "our DFT code", "known_error": "In our tests on 61 crystals, our DFT code and VASP agreed within 0.05 eV on a centre and 1 point on a share nine times in ten, but another choice of orbitals often changes a share by 10 to 60% of itself, and typically moves a centre by 0.1 eV, or by 0.3 for an early metal's d and 0.7 for a metal's p."}, "notes": ["Our DFT code projects the states on free atoms' orbitals, made orthogonal by Löwdin's method, and our own script averages over energy, so counts and shares are approximate.", "A shell's centre is the mean energy of the middle 80% of its filled states, over all its element's atoms, and its marks are the means around their 10% and 90% points. Its count includes its share of the bonds, so a formally empty shell has one too.", "Energies are from the Fermi level, and states are counted down to −12 eV, or −17 for Sm 5d. A shell may have gaps between its marks, so its centre is a mean and needn't be a level. Weight in a distant band can pull a mark far out, and the centre too.", "Densities of states are of both spins, and are converged to about 5%, except beside narrow peaks and in dips. Those at the Fermi level are averaged over about 0.1 eV, so beside a steep edge they take in its tail.", "The rest of the states lies in shells that aren't named, such as most elements' outer s, or in no orbital, as between the atoms. Most metals' empty p shells aren't projected on, so their neighbours' counts and shares take in part of that weight.", "The d shell of Sm is wide enough to take in part of the neighbours' states, so its weight in the filled states and at the Fermi level can be too high.", "The remaining notes are on the crystal's structure and ground state.", "Sm is calculated as trivalent, with its 4f electrons held in the core, so their moment and levels are left out. Its PAW file is pslibrary's, regenerated with an added f projector that was set by agreement with VASP.", "r²SCAN can give a metal moments that are too large, or that the real one lacks, and can choose the wrong order.", "r²SCAN puts the magnetic metals Cr, Fe and Co too low in energy beside many of their compounds, so this crystal's energy above the hull may be too high."], "values": {"filled_shells": {"Sm 5d": {"electrons_per_atom": 2.5, "centre_eV": -2.51, "lower_mark_eV": -6.2, "upper_mark_eV": -0.5}, "Fe 3d": {"electrons_per_atom": 6.7, "centre_eV": -2.51, "lower_mark_eV": -4.4, "upper_mark_eV": -0.8}, "H 1s": {"electrons_per_atom": 1.2, "centre_eV": -6.88, "lower_mark_eV": -8.3, "upper_mark_eV": -2.5}}, "states_at_the_fermi_level_per_eV_per_atom": 0.49, "mean_states_per_eV_per_atom_in_ranges_from_the_fermi_level": {"−1.5 to 0 eV": 1.08, "−0.3 to 0 eV": 0.54, "0 to 0.3 eV": 0.47, "0 to 1.5 eV": 0.64}, "shares_at_the_fermi_level_percent": {"Fe 3d": 71, "Sm 5d": 7, "H 1s": 2, "the rest": 21}, "states_at_the_fermi_level_per_eV_per_atom_of_its_element": {"Sm 5d": 0.38, "Fe 3d": 0.45, "H 1s": 0.068}}, "structure": {"cell": {"a": 8.643, "c": 12.499}, "sites": [["Sm", "6c", 0, 0, 0.3395], ["Fe", "6c", 0, 0, 0.0958], ["Fe", "9d", 0.5, 0, 0.5], ["Fe", "18f", 0.2859, 0, 0], ["Fe", "18h", 0.1649, 0.8351, 0.1758], ["H", "9e", 0.5, 0, 0]], "relaxed_in": "r²SCAN", "starting_structure": "a calculated one from the Materials Project"}, "ground_state": {"method": "r²SCAN", "program": "our DFT code", "energy_above_hull_meV_per_atom": 126, "magnetic_order_without_4f_moments": "ferromagnetic"}, "notes_on_the_results": {"notes": ["Within 1.5 eV of the Fermi level the density of states, per eV and atom and averaged over about 0.1 eV, is highest (1.65) at the lower end of that range. Within 1.5 eV of the Fermi level it is lowest (0.44) at +0.20 eV."]}, "run_times": {"this_property": ["Our DFT code, r²SCAN single point with density of states (22 atoms, 6×6×6 k-mesh, 10×10×10 k-mesh for the density of states, spin-polarised): 1.8 min on 16 vCPUs (AMD EPYC)."]}}